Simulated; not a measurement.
{"material": "amorphous Ge₂₆Se₆₉Te₅", "family": "selector and phase-change alloys", "design": {"base": "Se", "second": "Ge", "second_percent": 26, "third": "Te", "third_percent": 5, "fourth": null, "fourth_percent": 0}, "nominal_atomic_percent": {"Ge": 26.0, "Se": 69.0, "Te": 5.0}, "method": "One cell of this glass, which learned potentials quenched from the melt and DFT then relaxed. One cell's values scatter about the glass's. The melts were cooled under a load, which was chosen to bring six trial glasses near their measured densities. So fast a quench leaves more disorder than a real glass has, and the composition may really crystallise or unmix. VASP then calculated the cells in r²SCAN+rVV10 at one k-point, without spin. A cell counts as relaxed if no force is over 0.15 eV/Å. A learned potential proposes how the ions follow a strain or a field, and directions in which it slides are pinned. That can leave one cell's modulus a fifth too high. The moduli are Voigt's averages, an upper bound. Neighbours are counted within 0.4 Å of the sum of their covalent radii but not across four-membered rings, and their means are over the atoms. The mean bond length averages each kind of bond's median. The formation energy is from the elements' crystals and molecules, whose runs had their own cutoff and k-meshes, with no correction. The electrons' responses are plain r²SCAN's. The spectrum is of independent electrons on a finer mesh, with the empty bands raised by HSE06's shift. Tauc's line is fitted where α is 100,000 to 400,000 per cm. The index is at 1550 nm, from that spectrum alone. The index leaves out the defects' absorption, below the Tauc gap or under 0.25 eV in r²SCAN. A nearly gapless cell's index can be a fifth from the others'.", "check_against_measurements": {"summary": "Against measurements on chalcogenide films and glasses, this method's mean error, and its root-mean-square error in a change, were: density 3% low and 4% (32 cases, and 1 with no value); Young's modulus 14% low and 20% (32 cases); index 7% high and 11% (18 cases); dielectric constant κ 4% high and 24% (8 cases, and 2 with no value); Tauc gap 22% low and 29% (27 cases). Over amorphous materials of all sorts, they were 1% high and 2% for 50 bond lengths, and 1% high and 13% for 53 coordination numbers. Between like materials the Tauc gap did no better than predicting no change. There were too few cases to judge dielectric constant κ. No formation energy or thermal conductivity was compared.", "properties": {"density": {"bar": "met", "least_change_taken_as_resolved": "10%"}, "Young's modulus": {"bar": "missed, with an error in a change of 20%, against a bar of 13% and 44% for predicting no change", "least_change_taken_as_resolved": "22%"}, "refractive index": {"bar": "missed, with an error in a change of 11%, against a bar of 3.5% and 22% for predicting no change", "least_change_taken_as_resolved": "13%"}, "mean bond length": {"bar": "missed, with an error in a change of 2.7% among films, against a bar of 2% and 22% for predicting no change", "least_change_taken_as_resolved": "4%"}, "mean coordination number": {"bar": "missed, with an error in a change of 13% (15% among films), against a bar of 10% and 69% for predicting no change", "least_change_taken_as_resolved": "17%"}}, "failed": {"Tauc gap, between like materials": "an error in a change of 29%, against a bar of 9% and 24% for predicting no change"}}, "atoms_in_the_cell": {"Ge": 26, "Se": 69, "Te": 5}, "density_g_per_cm3": 4.229, "youngs_modulus_gpa": 13.736, "mean_coordination": 2.54, "mean_bond_length_angstrom": 2.397, "formation_energy_ev_per_atom": -0.146, "static_dielectric_constant": 7.724, "refractive_index": 2.477, "tauc_gap_ev": 1.749, "bulk_modulus_gpa": 10.623, "shear_modulus_gpa": 5.347, "electronic_dielectric_constant": 6.026, "hse06_gap_between_levels_at_gamma_ev": 1.818, "failures": [], "structure_from_the_learned_potential": {"cubic_cell_side_angstrom": 14.682, "positions_angstrom": {"Ge": [[1.41, 14.096, 6.166], [2.093, 3.005, 12.463], [14.119, 10.141, 13.912], [8.781, 11.282, 11.255], [7.626, 14.235, 9.18], [13.4, 13.401, 0.647], [5.702, 3.569, 3.368], [5.605, 11.293, 2.989], [8.737, 9.247, 7.22], [3.759, 13.142, 4.461], [12.477, 5.173, 2.121], [5.801, 5.188, 5.889], [0.394, 9.65, 8.377], [11.741, 3.103, 8.845], [5.312, 8.505, 0.847], [5.225, 0.5, 10.747], [9.723, 7.837, 10.718], [3.151, 5.469, 10.885], [13.647, 1.764, 7.062], [9.888, 4.451, 11.351], [1.082, 6.771, 2.521], [2.452, 7.556, 8.901], [10.446, 2.647, 3.59], [7.629, 2.071, 6.032], [7.638, 10.813, 14.637], [1.853, 0.965, 9.372]], "Se": [[13.349, 12.278, 13.253], [7.835, 11.555, 2.202], [14.141, 0.39, 5.224], [9.562, 12.924, 9.738], [8.849, 8.787, 14.337], [0.841, 2.698, 8.17], [9.586, 4.014, 9.036], [10.922, 4.596, 0.438], [4.651, 9.13, 3.034], [5.304, 3.682, 1.027], [12.753, 11.96, 2.447], [11.326, 6.345, 11.591], [12.767, 3.991, 6.88], [0.944, 4.891, 11.557], [1.716, 12.053, 5.035], [11.059, 2.548, 12.132], [4.049, 1.73, 9.094], [1.277, 13.526, 8.489], [5.394, 10.345, 14.055], [0.039, 10.886, 10.393], [7.525, 7.598, 1.202], [3.341, 6.047, 2.101], [7.182, 5.323, 3.984], [12.94, 3.254, 10.921], [0.766, 14.364, 1.355], [7.002, 2.298, 0.157], [1.296, 0.875, 11.679], [8.303, 12.554, 13.184], [7.434, 8.311, 5.451], [9.284, 4.081, 2.032], [11.22, 10.601, 1.306], [5.624, 13.092, 9.691], [14.394, 5.704, 0.848], [12.755, 3.172, 3.373], [8.079, 14.554, 6.875], [3.389, 7.811, 11.093], [10.253, 0.274, 3.609], [6.478, 3.555, 7.496], [7.888, 4.819, 12.496], [14.365, 9.009, 11.837], [2.207, 2.801, 0.151], [0.073, 7.336, 8.806], [11.928, 0.782, 8.329], [0.198, 1.972, 0.935], [12.478, 8.841, 0.385], [3.392, 0.553, 5.488], [4.108, 12.93, 2.133], [6.529, 1.44, 4.005], [10.117, 7.713, 8.353], [0.531, 5.813, 4.641], [7.416, 1.415, 10.631], [6.885, 10.419, 8.239], [5.748, 7.369, 6.845], [5.697, 12.01, 5.237], [3.659, 7.049, 14.661], [1.41, 10.317, 0.61], [11.972, 0.583, 0.195], [3.36, 5.405, 8.468], [2.675, 9.512, 7.616], [10.066, 10.867, 6.058], [4.265, 0.378, 12.949], [6.058, 0.206, 14.458], [3.874, 4.237, 4.796], [4.337, 3.831, 12.095], [11.464, 6.873, 3.441], [13.865, 10.649, 6.615], [6.888, 9.949, 10.518], [10.598, 9.854, 11.673], [9.699, 3.225, 5.761]], "Te": [[13.357, 7.482, 5.083], [7.283, 7.049, 11.266], [0.515, 9.318, 2.78], [9.829, 14.374, 1.182], [11.752, 11.527, 7.83]]}}, "structure_relaxed_by_dft": {"cubic_cell_side_angstrom": 14.63, "positions_angstrom": {"Ge": [[1.379, 14.141, 6.19], [2.229, 2.982, 12.533], [13.991, 9.973, 13.997], [8.791, 11.276, 11.139], [7.529, 14.225, 9.061], [13.269, 13.241, 0.693], [5.822, 3.512, 3.125], [5.49, 11.192, 2.923], [8.769, 9.194, 7.016], [3.683, 13.083, 4.465], [12.344, 5.354, 2.474], [5.875, 5.176, 5.624], [0.405, 9.57, 8.508], [11.587, 3.079, 8.876], [5.143, 8.558, 0.644], [5.077, 0.412, 10.676], [9.807, 7.882, 10.611], [3.319, 5.405, 10.856], [13.529, 1.899, 7.029], [9.98, 4.547, 11.482], [1.078, 6.703, 2.577], [2.58, 7.518, 8.896], [10.419, 2.522, 3.548], [7.587, 2.054, 5.847], [7.568, 10.854, 14.521], [1.709, 1.065, 9.403]], "Se": [[13.166, 12.074, 13.268], [7.729, 11.517, 2.176], [14.169, 0.627, 5.157], [9.499, 12.954, 9.613], [8.742, 8.818, 14.214], [0.692, 2.847, 8.27], [9.423, 3.903, 9.241], [10.227, 5.48, 1.385], [4.493, 9.05, 2.876], [5.35, 3.701, 0.796], [12.603, 11.881, 2.53], [11.464, 6.418, 11.406], [12.569, 4.097, 6.935], [1.131, 4.914, 11.649], [1.605, 12.082, 5.061], [11.222, 2.752, 12.378], [3.92, 1.737, 9.078], [1.059, 13.602, 8.498], [5.302, 10.485, 13.908], [0.19, 10.748, 10.567], [7.345, 7.679, 1.098], [3.303, 6.044, 1.892], [7.289, 5.278, 3.737], [12.956, 3.205, 10.845], [0.746, 14.172, 1.297], [6.838, 2.226, 14.342], [1.246, 0.917, 11.724], [8.299, 12.574, 13.058], [7.449, 8.305, 5.211], [9.472, 3.247, 1.454], [11.067, 10.554, 1.325], [5.534, 13.024, 9.497], [14.175, 5.73, 0.985], [12.695, 3.205, 3.385], [8.115, 14.537, 6.778], [3.652, 7.753, 11.039], [10.351, 0.159, 3.725], [6.413, 3.529, 7.288], [8.058, 5.065, 12.707], [14.444, 8.818, 11.937], [2.226, 2.702, 0.28], [0.201, 7.234, 8.954], [11.785, 0.799, 8.177], [0.17, 1.839, 0.906], [12.323, 8.718, 0.545], [3.433, 0.546, 5.544], [4.031, 12.899, 2.13], [6.557, 1.353, 3.79], [10.115, 7.689, 8.224], [0.788, 5.544, 4.664], [7.236, 1.403, 10.584], [7.004, 10.454, 8.056], [5.767, 7.357, 6.585], [5.532, 11.797, 5.216], [3.497, 7.084, 14.394], [1.283, 10.175, 0.754], [11.858, 0.489, 0.249], [3.454, 5.355, 8.424], [2.657, 9.496, 7.615], [10.118, 10.814, 5.859], [4.097, 0.162, 12.863], [5.948, 0.102, 14.334], [3.968, 4.195, 4.518], [4.489, 3.735, 12.053], [11.693, 6.967, 4.077], [13.82, 10.564, 6.717], [6.946, 9.9, 10.32], [10.66, 9.903, 11.56], [9.601, 3.288, 5.621]], "Te": [[13.869, 7.398, 5.442], [7.384, 7.089, 11.199], [0.443, 9.196, 3.037], [9.749, 14.228, 1.32], [11.645, 11.533, 7.729]]}}, "run_times": ["melt and quench on a learned NEP in LAMMPS, and an anneal on PET-MAD-S 1.6, 6 runs (100 atoms): 818 to 937 s each on 4 vCPUs (AMD EPYC, Intel Xeon).", "r²SCAN+rVV10 relaxation in VASP, 6 runs (100 atoms): 392 to 1,529 s each on 16 vCPUs (AMD EPYC, Intel Xeon).", "r²SCAN response to a field in VASP, 4 runs (100 atoms): 997 to 1,492 s each on 16 vCPUs (AMD EPYC, Intel Xeon).", "r²SCAN+rVV10 force constants in VASP, 4 runs (100 atoms): 456 to 1,003 s each on 16 vCPUs (AMD EPYC, Intel Xeon).", "r²SCAN+rVV10 elastic constants in VASP, 6 runs (100 atoms): 509 to 1,298 s each on 16 vCPUs (AMD EPYC, Intel Xeon).", "HSE06 levels in VASP, 4 runs (100 atoms): 143 to 209 s each on 16 vCPUs (AMD EPYC).", "r²SCAN optical spectrum in VASP, 4 runs (100 atoms): 423 to 644 s each on 16 vCPUs (AMD EPYC, Intel Xeon)."]}